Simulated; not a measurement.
{"formula": "CoU2F10·8H2O", "space_group": "P2_1/c", "property": "orbital make-up of the electronic states", "method": {"name": "r²SCAN+U+rVV10 (U = 2.3 eV on Co), with Löwdin's projections of the states", "program": "our DFT code", "known_error": "In our tests on eleven compounds of Cr to Ni, VASP's U, which acts on other orbitals than our DFT code's, gave the d states 1 to 9 points more of the valence edge, in one made the lowest empty state another band's, and moved the d states' centre up by up to 0.4 eV and the anion's p down by up to 0.6 in the five where those were compared, while another choice of orbitals often changes a share by 10 to 60% of itself."}, "notes": ["Our DFT code projects the states on free atoms' orbitals, made orthogonal by Löwdin's method, and our own script averages over energy, so counts and shares are approximate.", "A shell's centre is the mean energy of the middle 80% of its filled states, over all its element's atoms, and its marks are the means around their 10% and 90% points. Its count includes its share of the bonds, so a formally empty shell has one too.", "What a shell has below the lowest energy that is counted, as in the 2s bands of N, O and F, is left out, so its count can be short.", "Energies are from the valence-band top, and states are counted down to −12 eV. A shell may have gaps between its marks, so its centre is a mean and needn't be a level. Weight in a distant band can pull a mark far out, and the centre too.", "The U lowers the filled states of the shell that it acts on and raises the empty ones, so these figures depend on its size.", "In reality the 5f states of U are much changed by spin–orbit coupling and by correlation, which are left out, so their figures are only a rough guide.", "The shares of the highest filled and the lowest empty state are means over any states that are degenerate with them. Those within 0.3 eV can differ, since a flatter band nearby can outweigh that state.", "The rest of the states lies in shells that aren't named, such as most elements' outer s, or in no orbital, as between the atoms. Most metals' empty p shells aren't projected on, so their neighbours' counts and shares take in part of that weight.", "The d shell of U is wide enough to take in part of the neighbours' states, so its weight in the filled states can be too high.", "The remaining notes are on the crystal's structure and ground state.", "A partly filled 5f shell has several states in r²SCAN, and a calculation can end in one that is up to 0.1 eV per atom above the lowest, with another gap and another ranking of the magnetic orders.", "The ground state's moments on uranium are the spins alone, without the orbital moments that spin–orbit coupling brings. The real moments on uranium, and their order, may be quite different, or they may vanish.", "r²SCAN puts the filled 5f levels of uranium too high and the empty ones too low, so the real gap may be much wider than r²SCAN's, as it was by 1.5 to 2 eV in our tests of three dioxides.", "With spin–orbit coupling a gap in r²SCAN+U+rVV10 is usually too narrow, so it needn't be nearer the real one than the gap without.", "r²SCAN+U+rVV10 can choose the wrong magnetic order, or give one to a crystal that really has none."], "caution": "The crystal's structure or ground state is in some doubt; see the notes after the results.", "values": {"filled_shells": {"Co 3d": {"electrons_per_atom": 7.2, "centre_eV": -3.1, "lower_mark_eV": -6.3, "upper_mark_eV": -1.2}, "U 6d": {"electrons_per_atom": 1.1, "centre_eV": -6.21, "lower_mark_eV": -6.9, "upper_mark_eV": -5.0}, "U 5f": {"electrons_per_atom": 2.6, "centre_eV": -1.06, "lower_mark_eV": -5.5, "upper_mark_eV": 0.0}, "O 2p": {"electrons_per_atom": 5.0, "centre_eV": -5.62, "lower_mark_eV": -9.1, "upper_mark_eV": -2.8}, "H 1s": {"electrons_per_atom": 0.3, "centre_eV": -8.63, "lower_mark_eV": -9.3, "upper_mark_eV": -6.0}, "F 2p": {"electrons_per_atom": 5.5, "centre_eV": -5.07, "lower_mark_eV": -6.6, "upper_mark_eV": -4.0}}, "shares_within_0.3_eV_of_the_valence_band_top_percent": {"U 5f": 94, "F 2p": 5, "the rest": 1}, "shares_within_0.3_eV_of_the_conduction_band_bottom_percent": {"U 5f": 93, "F 2p": 5, "U 6d": 1, "the rest": 1}, "shares_of_the_highest_filled_state_percent": {"U 5f": 93, "F 2p": 6, "the rest": 1}, "shares_of_the_lowest_empty_state_percent": {"U 5f": 94, "F 2p": 4, "U 6d": 1, "the rest": 1}, "other_spins_edge_below_the_valence_band_top_eV": 0.0, "other_spins_edge_above_the_conduction_band_bottom_eV": 0.0, "top_and_bottom_have_opposite_spins": false}, "structure": {"cell": {"a": 10.943, "b": 6.993, "c": 8.783, "beta": 94.53}, "sites": [["Co", "2a", 0, 0, 0], ["U", "4e", 0.4532, 0.1554, 0.8234], ["O", "4e", 0.0258, 0.2193, 0.4304], ["O", "4e", 0.1054, 0.6212, 0.3317], ["O", "4e", 0.165, 0.0221, 0.1333], ["O", "4e", 0.2125, 0.5668, 0.9602], ["H", "4e", 0.0225, 0.6746, 0.1617], ["H", "4e", 0.0975, 0.1364, 0.4465], ["H", "4e", 0.1464, 0.7382, 0.3759], ["H", "4e", 0.1691, 0.5271, 0.3129], ["H", "4e", 0.1866, 0.1417, 0.1864], ["H", "4e", 0.2402, -0.0175, 0.0899], ["H", "4e", 0.2582, 0.5929, 0.0576], ["H", "4e", 0.2772, 0.5368, 0.8936], ["F", "4e", 0.2521, 0.1666, 0.7864], ["F", "4e", 0.3847, 0.5651, 0.4979], ["F", "4e", 0.3848, 0.64, 0.2028], ["F", "4e", 0.3969, 0.0232, 0.2875], ["F", "4e", 0.4307, 0.2067, 0.5624]], "relaxed_in": "r²SCAN+U+rVV10 (U = 2.3 eV on Co)", "starting_structure": "a measured one from the Crystallography Open Database"}, "ground_state": {"method": "r²SCAN+U+rVV10", "program": "our DFT code", "energy_above_hull_meV_per_atom": 0, "magnetic_order": "ferrimagnetic", "kind_of_order_is_decided_in_this_method": false}, "notes_on_the_results": {"notes": ["The remaining notes are on the crystal's structure and ground state.", "The magnetic order is undecided, since the lowest states are too close to rank with confidence.", "An earlier run with moments ended about 22 meV per atom below the ground state that is given, in a state of the electrons that the final runs didn't find again. So the crystal's energy is probably too high by about that, and the differences between its magnetic orders are in doubt.", "The electrons with a U may settle in several states, and this is the lowest that a search found in this cell.", "The ground state's band edges weren't searched for again with spin–orbit coupling, so its gap with that may be too wide."]}, "run_times": {"this_property": ["Our DFT code, r²SCAN+U+rVV10 single point with density of states (74 atoms, 36 k-points, 280-point k-mesh for the density of states, spin-polarised): 17 min on 16 vCPUs (AMD EPYC)."]}}